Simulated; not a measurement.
{"formula": "C4H14I6N2Pb", "space_group": "P2_1/c", "property": "relaxed structure and formation energy", "method": {"name": "r²SCAN+rVV10", "program": "our DFT code", "known_error": "On molecular and organic crystals with hydrogen in our tests, none with a Hubbard U, it put 14 formation energies 0.1 eV per atom below their measured enthalpies, and made volumes 5% too small, on average. Its competing phases and elements may have used any of our builds. Put on one zero, their energies agreed within 0.13 meV per atom in nine of ten, but about one magnetic run in fifty ended in another state."}, "notes": ["The values with spin–orbit coupling rest on a further run, with no atom moved. All the others leave it out. In our tests on six compounds, our DFT code and VASP differed by 0.01 eV per atom on average in the coupling's effect on the formation energy.", "The hull is built from a list of measured and predicted phases of these elements, in the same method. Most of those were relaxed by a learned potential and then loosely by DFT, which in a few left the potential's cell as it was.", "Without spin–orbit coupling, which lowers free atoms of Tl, Pb, Bi and Po, the cohesive energy is too high.", "The formation energy leaves out zero-point energy, which matters with so much hydrogen, and in our tests those of compounds rich in N–H bonds lay 0.06 to 0.19 eV per atom below their measured enthalpies.", "An organic compound can lie far above the hull and still keep, since its bonds change only over high barriers.", "The groups are judged by their atoms' distances, and leave out bonds to metals.", "A label such as H1 counts that element's sites, in the structure's order.", "The formation energy is relative to N₂ molecules, H₂ molecules, fcc Pb, graphite and solid I₂.", "Our list of phases has no other structure of this formula, so none was compared.", "Without spin–orbit coupling, the gap in r²SCAN+rVV10 of a halide of Tl or Pb is typically about 10% too narrow.", "With spin–orbit coupling a gap in r²SCAN+rVV10 is usually too narrow, so it needn't be nearer the real one than the gap without."], "caution": "Some of these results are doubtful; see the notes after them.", "structure": {"cell": {"a": 12.493, "b": 8.805, "c": 8.626, "beta": 97.93}, "sites": [["N", "4e", 0.2086, 0.0255, 0.6162], ["H", "4e", 0.1462, 0.5437, 0.0691], ["H", "4e", 0.1948, 0.1342, 0.5719], ["H", "4e", 0.2093, 0.0336, 0.7362], ["H", "4e", 0.2844, 0.7315, 0.6287], ["H", "4e", 0.3069, 0.5437, 0.951], ["H", "4e", 0.3554, 0.6643, 0.2895], ["H", "4e", 0.3744, 0.0569, 0.6139], ["Pb", "2a", 0, 0, 0], ["C", "4e", 0.3149, 0.5313, 0.078], ["C", "4e", 0.3431, 0.6788, 0.1628], ["I", "4e", 0.0557, 0.6981, 0.8155], ["I", "4e", 0.2484, 0.0932, 0.0279], ["I", "4e", 0.4941, 0.7375, 0.6033]], "relaxed_in": "r²SCAN+rVV10", "before_relaxation": {"source": "a measured one from the Crystallography Open Database", "space_group": "P2_1/c", "cell": {"a": 12.72, "b": 8.747, "c": 8.753, "beta": 97.63}, "sites": [["N", "4e", 0.2089, 0.0201, 0.6146], ["H", "4e", 0.1572, 0.541, 0.072], ["H", "4e", 0.1979, 0.1144, 0.5779], ["H", "4e", 0.2096, 0.021, 0.7164], ["H", "4e", 0.2919, 0.7464, 0.6415], ["H", "4e", 0.3065, 0.5581, 0.9675], ["H", "4e", 0.3535, 0.6536, 0.273], ["H", "4e", 0.3657, 0.042, 0.6009], ["Pb", "2a", 0, 0, 0], ["C", "4e", 0.3123, 0.5368, 0.0771], ["C", "4e", 0.3458, 0.6753, 0.1634], ["I", "4e", 0.0519, 0.6995, 0.8106], ["I", "4e", 0.2434, 0.0917, 0.0248], ["I", "4e", 0.494, 0.7419, 0.6027]]}}, "values": {"formation_energy_eV_per_atom": -0.3, "energy_above_hull_meV_per_atom": 78, "cohesive_energy_eV_per_atom": 3.45, "band_gap_eV": 2.5, "gap_is_direct": true, "least_direct_gap_eV": 2.5, "density_g_per_cm3": 3.74, "volume_Å3_per_atom": 17.4, "magnetic_order": "none", "formation_energy_with_spin_orbit_eV_per_atom": -0.288, "band_gap_with_spin_orbit_eV": 1.7, "least_direct_gap_with_spin_orbit_eV": 1.7, "covalent_groups_of_non_metals_per_formula_unit": {"C2H7IN": 2}, "dimensions_of_bonding": 2, "is_polar": false, "nearest_neighbours_Å": {"N–H": 1.03, "H–C": 1.09, "C–I": 2.15, "H–I": 2.53, "Pb–I": 3.19}, "neighbours": {"N": "3 H (1 at 1.03 and 2 at 1.04 Å) and 1 C at 1.50 Å", "H1, H2 and H3": "1 N at 1.03 to 1.04 Å, facing 1 I at 2.53 to 2.69 Å (N–H···I 146 to 167°)", "H4, H5, H6 and H7": "1 C at 1.09 Å", "Pb": "6 I (2 at 3.19, 2 at 3.22 and 2 at 3.23 Å) [PbI₆ octahedron, angles 86 to 94°]", "C1": "2 H at 1.09 Å (109° apart), 1 N at 1.50 Å and 1 C at 1.51 Å (N–C–C 110°)", "C2": "2 H at 1.09 Å (111° apart), 1 C at 1.51 Å and 1 I at 2.15 Å (C–C–I 109°)", "I1": "1 H at 2.69 Å (bonded to another atom) and 2 Pb at 3.22 and 3.23 Å (Pb–I–Pb 146°)", "I2": "2 H at 2.53 and 2.55 Å (bonded to other atoms) and 1 Pb at 3.19 Å", "I3": "1 C at 2.15 Å"}, "lowest_mixture_of_other_formulas": [{"formula": "NH4I3", "space_group": "Pnma", "share_of_atoms": 0.296, "formation_energy_eV_per_atom": -0.387, "structure_is_from": "the Materials Project"}, {"formula": "CH4", "space_group": "I-43m", "share_of_atoms": 0.278, "formation_energy_eV_per_atom": -0.258, "structure_is_from": "the Materials Project"}, {"formula": "NH4I", "space_group": "P4/nmm", "share_of_atoms": 0.222, "formation_energy_eV_per_atom": -0.499, "structure_is_from": "the Materials Project"}, {"formula": "PbI2", "space_group": "P6_3mc", "share_of_atoms": 0.111, "formation_energy_eV_per_atom": -0.732, "structure_is_from": "the Materials Project"}, {"formula": "C", "share_of_atoms": 0.093}], "energy_above_that_mixture_meV_per_atom": 78}, "measured": ["Measured at an unlisted temperature: a = 12.720 Å, b = 8.747 Å, c = 8.753 Å and β = 97.63° (Sourisseau et al., Chemistry of Materials, 2007; COD 4001297). The relaxed volume is 2.6% smaller. In the measured cell, the relaxed fractional coordinates put every atom but H within 0.07 Å of its measured place, and every H within 0.21 Å. A measured place of H is often rough, above all where it was found with X-rays, which hardly see H and put it too near the atom that it is bonded to.", "Measured: volume 17.88 Å³/atom (293 K, diffraction).", "Measured: volume 17.43 Å³/atom (173 K, diffraction)."], "notes_on_the_results": {"notes": ["DFT reaches this structure both by itself and after a learned potential has taken the relaxation's first steps. No distortion of lower symmetry was looked for, except any that an order of spins or orbitals brings, so the crystal may be unstable against one.", "Through its 6 I, Pb shares corners with 4 Pb (Pb–I–Pb 146°). That count leaves out N and C.", "The strongest bonds, judged by their lengths, form layers and separate C₂H₇NI groups, and the shortest contact between those is H–I at 2.53 Å. Between atoms other than H it is N–I at 3.49 Å.", "The relaxed crystal is itself among the listed phases, and the Materials Project or the COD lists a sample in its space group.", "No moments survive from a start with parallel spins.", "The band gap is direct, at Γ.", "Its band edges weren't searched for again with spin–orbit coupling, so its gap with that may be too wide."]}, "run_times": {"relaxation_and_ground_state": ["The learned potential PET-MAD, first guess at the structure, which DFT may not use (54 atoms): 38 s on 4 vCPUs (AMD EPYC).", "Our DFT code, r²SCAN+rVV10 single point, 3 runs (54 atoms): from 9 s (8 k-points) to 32 s (12 k-points, spin-polarised) on 16 vCPUs (AMD EPYC), summing to 61 s.", "Our DFT code, r²SCAN+rVV10 relaxation, 3 runs (54 atoms): from 23 s (8 k-points, 8 steps) to 35 s (12 k-points, 9 steps) on 16 vCPUs (AMD EPYC), summing to 88 s.", "Our DFT code, r²SCAN+rVV10 single point with band energies, 2 runs (54 atoms, 12 k-points): 16 s (bands at 11 k-points) and 36 s (bands at 49 k-points) on 16 vCPUs (AMD EPYC).", "Our DFT code, r²SCAN+rVV10+SOC single point with band energies (54 atoms, 8 k-points, bands at 12 k-points): 40 s on 16 vCPUs (AMD EPYC).", "Together these used 67 vCPU-minutes."]}}